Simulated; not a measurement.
{"film": "amorphous SiOₓ with x = 1.75", "guest": "Mn", "charge": "+1", "method": "Plane-wave PAW DFT in our DFT code, at Γ, in fixed periodic cells with one added atom of the guest. Many starts were proposed by a learned potential, and r²SCAN found every structure here, with a cutoff of 330 eV, coarse grids and a held total spin. Energies are single points at those structures, with a free spin and the program's search for lower electronic states, in r²SCAN, r²SCAN+rVV10 and PBEsol at 570 eV, and in HSE06 and DD-PBE0 at 510 eV. (The cutoffs are smooth, and the program's warnings quote their upper ends, 10% higher.) Another method may prefer another site, spin or path than r²SCAN's. DD-PBE0 is PBE0 with 1/ε∞ of exact exchange, here 0.43. A full shell with a wide gap was tested for a magnetic state only in r²SCAN. There is no spin–orbit coupling, and no thermal or zero-point term. A cell's highest filled and lowest empty Kohn–Sham levels are given where they lie at the guest, shifted for its images, which can put them outside the gap.", "cells": "The film is modelled by 5 periodic cells, with no surface, which were chosen from 12 for a low energy and a wide gap. Each was built from chosen groups, with no dangling bond, by Wooten, Winer and Weaire's bond switching on our own rough springs, at a chosen 2.2 g/cm³, so its chemistry is assumed, and a deposited film has more defects. The learned potential PET-MAD-S 1.6 then relaxed each, with or without a brief anneal, and kept whichever of 30 or more local disturbances lowered it, and r²SCAN+rVV10 relaxed it to zero stress. This record uses 2 of them.", "check_against_measurements": "This film and charge haven't been checked. In the method's main check, which it missed, singly charged ions' barriers in SiO₂ and As₂Se₃ were about a quarter too low. Six looser comparisons were from 56% too low to 31% too high, and four disputed or doubtful measurements were missed by factors of 2 to 9.", "known_errors": "Cells' barriers scatter by a median 21% of their mean. A missed chain leaves a barrier too high, and a missed site too low. Searched twice as hard from another seed, 11 barriers under 2.8 eV moved by a mean of 7% (37% at worst). Higher ones are usually too high: 11 moved by a mean of 12% (39% at worst), mostly downwards. The RPA, at r²SCAN's structures, differed from 113 full shells' barriers by a mean of 4%, and VASP's r²SCAN from 14 barriers by 1%. In cells four times as large, 9 barriers at charge +1 moved by a mean of 1.4%, and 3 other saddles weren't found again. Real films have rarer and deeper traps, and other defects, than a few small cells do.", "film_alone": {"atoms_in_a_cell": {"Si": 40, "O": 70}, "density_g_per_cm3": 2.28, "r²SCAN_permittivity_at_Γ_as_a_median_of_three_cells": {"static": 4.16, "optical": 2.35}, "gap_at_Γ_eV": {"r²SCAN": 4.88, "r²SCAN+rVV10": 4.83, "PBEsol": 4.38, "HSE06": 5.78, "DD-PBE0": 8.06}}, "definitions": "A cell's barrier is the highest top on the lowest chain of hops found that takes the guest from its lowest site to a site at least 10 Å away, and counts from the lowest site. The search, in r²SCAN, pulled the guest from the low sites in many directions, ran elastic bands between some of them, converged the saddles that mattered, and relaxed to both sides of each. The other methods were run only at the first site and r²SCAN's one or two highest tops, so they can miss their own highest. It's that atom's own barrier, with no field and no other defect. The charge is the whole cell's, and the barrier has no correction for its images. The film's strain energy is that of its atoms as they stand, with the guest taken away, over the untouched film. Its lasting change compares the last site with the first, each emptied and relaxed. Two of the film's atoms count as bonded up to 0.33 Å over their covalent radii's sum, unless both are Si, Ge, B or P and they share two or more N, O or C neighbours. A bond is listed as broken or made only if their distance also changes by over 0.5 Å, and a metal's contacts with metals, Si or Ge aren't listed.", "this_charge's_mean_energy_over_the_stablest_at_mid-gap_eV": {"r²SCAN": 0.3, "HSE06": 0.18}, "mean_barrier_eV": {"r²SCAN": 0.77, "r²SCAN+rVV10": 0.79, "PBEsol": 0.64, "HSE06": 0.8, "DD-PBE0": 0.84}, "methods_spread_percent_of_r²SCAN's": 26, "methods_agree_on_the_cells'_order": true, "rates": {"about": "log₁₀ of the rate a second of such a move, from each method's mean barrier, with an assumed prefactor of 10¹³ a second, no field, and the film and the charge unchanged. An error of 0.2 eV is 1.5 powers of ten at 400 °C.", "100 °C": {"r²SCAN": 2.6, "r²SCAN+rVV10": 2.3, "PBEsol": 4.4, "HSE06": 2.2, "DD-PBE0": 1.7, "r²SCAN's_slowest_and_fastest_cells": [-2.2, 7.4]}, "400 °C": {"r²SCAN": 7.2, "r²SCAN+rVV10": 7.1, "PBEsol": 8.2, "HSE06": 7.0, "DD-PBE0": 6.7, "r²SCAN's_slowest_and_fastest_cells": [4.5, 9.9]}}, "by_cell": {"cell 1": {"search": "133 pulls and 14 bands met 47 sites and 15 converged saddles, in 4,700 force calls, of which the last 3,964 gained little or nothing.", "barrier_eV": {"r²SCAN": 1.13, "r²SCAN+rVV10": 1.16, "PBEsol": 0.94, "HSE06": 1.16, "DD-PBE0": 1.22}, "r²SCAN": {"lowest_site": {"film's_bonds_changed": "none", "neighbours_Å": "O 2.03, O 2.12, O 2.25, O 2.65", "cell's_moment_μB": 4.0, "guest's_Hirshfeld_moment_μB": 4.13, "highest_filled_level": {"over_the_film's_valence_edge_eV": 1.78, "share_on_the_guest": 0.54}, "lowest_empty_level": {"over_the_film's_valence_edge_eV": 3.28, "share_on_the_guest": 0.8}, "film's_strain_energy_eV": 0.86, "atoms_within_3.6_Å_of_the_guest_xyz": "O -1.39 1.37 0.55; O 2.09 -0.18 -0.29; O -0.08 -2.25 0.06; O -0.54 -1.38 -2.19; Si -0.60 2.38 1.70; Si 2.82 0.29 1.16; Si -2.60 1.78 -0.54; Si -0.27 -2.82 -1.50; O -3.07 0.32 -1.06; Si -0.13 -2.93 1.58; O -0.95 -1.94 2.57; O 2.43 -0.73 2.35; O 2.58 1.87 1.39; Si 1.49 3.03 0.93; Si 3.09 -0.23 -1.66"}, "highest_top": {"distance_from_the_lowest_site_Å": 6.5, "film's_bonds_changed_since_then": "none", "neighbours_Å": "O 2.11, O 2.12, O 2.23, O 2.27, O 2.59", "cell's_moment_μB": 4.0, "guest's_Hirshfeld_moment_μB": 4.01, "highest_filled_level": {"over_the_film's_valence_edge_eV": 2.01, "share_on_the_guest": 0.49}, "lowest_empty_level": {"over_the_film's_valence_edge_eV": 3.34, "share_on_the_guest": 0.72}, "film's_strain_energy_eV": 1.11, "atoms_within_3.6_Å_of_the_guest_xyz": "O -1.05 -0.69 -1.70; O -0.82 -0.44 1.90; O 1.99 -0.69 -0.75; O 1.56 0.30 1.61; O 1.42 1.71 -1.32; Si -2.41 0.04 -1.00; Si -2.35 -0.07 1.26; Si 2.61 -0.72 0.79; Si 0.44 0.11 2.82; Si 2.01 0.35 -2.03; O -2.22 1.63 -1.37; O 1.01 -0.16 -3.18; Si -0.51 -0.78 -3.29; O -2.67 1.50 1.60; O 0.19 3.44 0.22; Si 0.81 3.23 -1.27"}, "hops": [{"top_eV": 0.63, "neighbours_at_the_top_Å": "O 1.99, O 2.00", "next_site_eV": 0.45, "neighbours_there_Å": "O 2.06, O 2.12, O 2.23", "guest_moves_Å": 4.0, "film's_largest_move_Å": 0.3, "lesser_sites_passed": 1}, {"top_eV": 0.78, "neighbours_at_the_top_Å": "O 2.05, O 2.17, O 2.21, O 2.64", "next_site_eV": 0.56, "neighbours_there_Å": "O 2.00, O 2.12, O 2.30", "guest_moves_Å": 2.9, "film's_largest_move_Å": 0.4, "lesser_sites_passed": 1}, {"top_eV": 1.13, "neighbours_at_the_top_Å": "O 2.11, O 2.12, O 2.23, O 2.27, O 2.59", "next_site_eV": 0.3, "neighbours_there_Å": "O 2.09, O 2.16, O 2.32, O 2.35", "guest_moves_Å": 4.0, "film's_largest_move_Å": 0.6, "lesser_sites_passed": 1}, {"top_eV": 0.65, "neighbours_at_the_top_Å": "O 2.03, O 2.10", "next_site_eV": 0.84, "neighbours_there_Å": "O 2.19, O 2.21, O 2.38, O 2.56", "guest_moves_Å": 2.9, "film's_largest_move_Å": 0.5}], "film's_bonds_changed_at_the_end": "none", "lasting_change_in_the_film_eV": 0.0}}, "cell 2": {"search": "176 pulls and 6 bands met 31 sites and 12 converged saddles, in 4,148 force calls, of which the last 3,560 gained little or nothing.", "barrier_eV": {"r²SCAN": 0.42, "r²SCAN+rVV10": 0.42, "PBEsol": 0.35, "HSE06": 0.44, "DD-PBE0": 0.46}, "r²SCAN": {"lowest_site": {"film's_bonds_changed": "none", "neighbours_Å": "O 2.29, O 2.31", "cell's_moment_μB": 6.0, "guest's_Hirshfeld_moment_μB": 5.56, "highest_filled_level": {"over_the_film's_valence_edge_eV": 0.78, "share_on_the_guest": 0.66}, "lowest_empty_level": {"over_the_film's_valence_edge_eV": 2.62, "share_on_the_guest": 0.92}, "film's_strain_energy_eV": 0.43, "atoms_within_3.6_Å_of_the_guest_xyz": "O 1.53 -1.70 0.02; O 1.81 0.26 -1.41; O -1.22 0.39 -2.61; Si 2.56 -1.19 -1.17; O 1.02 1.68 2.38; O 0.35 3.31 0.27; O -3.29 -0.18 -1.01; O 0.06 -3.09 1.59; Si -2.51 -0.60 -2.38; Si 0.17 3.00 1.85; Si 1.29 -3.24 0.57; O -1.35 2.54 2.11; Si 2.05 1.54 -2.49"}, "highest_top": {"distance_from_the_lowest_site_Å": 2.9, "film's_bonds_changed_since_then": "none", "neighbours_Å": "O 2.39, O 2.44, O 2.57", "cell's_moment_μB": 6.0, "guest's_Hirshfeld_moment_μB": 5.5, "highest_filled_level": {"over_the_film's_valence_edge_eV": 1.1, "share_on_the_guest": 0.61}, "lowest_empty_level": {"over_the_film's_valence_edge_eV": 2.47, "share_on_the_guest": 0.93}, "film's_strain_energy_eV": 0.39, "atoms_within_3.6_Å_of_the_guest_xyz": "O -2.38 0.17 0.15; O -0.08 0.19 -2.43; O 1.97 -0.86 1.40; O -1.43 2.10 -1.20; Si -2.54 1.83 0.00; O -0.05 -1.97 2.51; Si -0.67 1.73 -2.61; Si 3.24 -0.98 0.39; O 2.77 -1.96 -0.77; Si -0.05 -1.23 -3.30; Si 1.55 -2.03 2.44; O -2.05 2.53 1.40; O 3.51 0.52 -0.12; Si -3.31 -0.98 0.89"}, "hops": [{"top_eV": 0.06, "top_is": "a site with next to no barrier beside it", "neighbours_at_the_top_Å": "O 2.23, O 2.57", "next_site_eV": 0.01, "neighbours_there_Å": "O 2.28, O 2.30", "guest_moves_Å": 1.5, "film's_largest_move_Å": 0.1, "lesser_sites_passed": 1}, {"top_eV": 0.42, "neighbours_at_the_top_Å": "O 2.39, O 2.44, O 2.57", "next_site_eV": 0.34, "neighbours_there_Å": "O 2.26, O 2.35", "guest_moves_Å": 3.3, "film's_largest_move_Å": 0.1}, {"top_eV": 0.41, "neighbours_at_the_top_Å": "O 2.32, O 2.36", "next_site_eV": 0.2, "neighbours_there_Å": "O 2.26, O 2.29, O 2.49", "guest_moves_Å": 2.6, "film's_largest_move_Å": 0.2}, {"top_eV": 0.4, "neighbours_at_the_top_Å": "O 2.21, O 2.64", "next_site_eV": 0.16, "neighbours_there_Å": "O 2.34, O 2.44, O 2.52", "guest_moves_Å": 2.9, "film's_largest_move_Å": 0.2}, {"top_eV": 0.37, "neighbours_at_the_top_Å": "O 2.32", "next_site_eV": 0.26, "neighbours_there_Å": "O 2.31, O 2.38", "guest_moves_Å": 2.8, "film's_largest_move_Å": 0.2, "lesser_sites_passed": 1}], "film's_bonds_changed_at_the_end": "none", "lasting_change_in_the_film_eV": 0.0}}}, "run_times": ["further relaxations at one charge, in r²SCAN at the searches' cutoff, in our DFT code, 2 runs (111 atoms): 121 to 147 s each on one H100.", "a stretch of the search for hops, in r²SCAN at the searches' cutoff, in our DFT code, 2 runs (111 atoms): 791 to 1,166 s each on one H100.", "bands that could complete a lower chain, in r²SCAN at the searches' cutoff, in our DFT code (111 atoms): 82 s on one H100.", "single points in r²SCAN, with the search for lower states, in our DFT code, 6 runs (110 to 111 atoms): 108 to 718 s each on 8 vCPUs (AMD EPYC 9755).", "single points in r²SCAN, then r²SCAN+rVV10, then PBEsol, with the search for lower states, in our DFT code, 5 runs (111 atoms): 174 to 328 s each on 8 vCPUs (AMD EPYC 9755).", "single points in HSE06, then DD-PBE0, with the search for lower states, in our DFT code, 5 runs (111 atoms): 33 to 43 s each on one H100.", "relaxations of the film with the guest taken out, in r²SCAN at the searches' cutoff, in our DFT code, 2 runs (110 atoms): 147 to 154 s each on 4 vCPUs (AMD EPYC 9755)."]}